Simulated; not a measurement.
{"formula": "Fe3Co", "space_group": "Fm-3m", "property": "Bader charges", "method": {"name": "r²SCAN, with Bader's analysis of the density", "program": "our DFT code", "known_error": "In our tests on over 100 crystals, our DFT code's and VASP's mean charges of an element differed by 0.01 e in the median, and by about 0.3 e at most, in perchlorates, where our DFT code's match a calculation with all the electrons."}, "notes": ["Sites are numbered by element in the order of the structure's list, and are given only where an element's atoms differ by 0.05 e or more.", "A Bader charge is not an oxidation state: in a salt it's usually smaller, and in an alloy it also counts how the atoms share the space.", "Our own script averages the atoms' charges, and gives any maximum of the density on a bond between two like atoms of a non-metal or metalloid to those atoms.", "Electrons between the atoms, as in an electride, count as an atom's unless the density has a maximum there.", "The remaining notes are on the crystal's structure and ground state.", "r²SCAN puts the magnetic metals Cr, Fe and Co too low in energy beside many of their compounds, so one that has been made can seem unstable, most of all where that element is among its competing phases.", "r²SCAN can give a metal moments that are too large, or that the real one lacks, and can choose the wrong order."], "caution": "The crystal's structure or ground state is in some doubt; see the notes after the results.", "values": {"mean_charges_e": {"Fe": 0.09, "Co": -0.26}, "charges_of_unlike_sites_e": {"Fe1": -0.02, "Fe2": 0.14}, "mean_basin_volumes_Å3": {"Fe": 11.3, "Co": 11.9}}, "structure": {"cell": {"a": 5.676}, "sites": [["Fe", "4a", 0, 0, 0], ["Fe", "8c", 0.25, 0.25, 0.25], ["Co", "4b", 0.5, 0.5, 0.5]], "relaxed_in": "r²SCAN", "starting_structure": "an ordered model of a disordered alloy, made by putting other elements into a structure from the Materials Project or the Crystallography Open Database and relaxing it with the learned potential PET-OMat"}, "ground_state": {"method": "r²SCAN", "program": "our DFT code", "energy_above_hull_meV_per_atom": 17, "magnetic_order": "ferromagnetic"}, "notes_on_the_results": {"notes": ["The remaining notes are on the crystal's structure and ground state.", "Another structure of this formula, one from the Materials Project in space group P4/mmm, lies 11 meV per atom below the crystal."]}, "run_times": {"this_property": ["Our DFT code, r²SCAN single point with Bader charges (4 atoms, 17×17×17 k-mesh, spin-polarised): 32 s on 4 vCPUs (AMD EPYC)."]}}